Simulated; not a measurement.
{"formula": "CaTa2Rh3", "space_group": "P4/mmm", "property": "relaxed structure and formation energy", "method": {"name": "r²SCAN", "program": "dft", "known_error": "On alloys and other crystals with few anions or none in our tests, it missed measured formation enthalpies by 0.05 eV per atom and volumes by 1.5% on average. Its competing phases and elements may have used any of our builds. Put on one zero, their energies agreed within 0.13 meV per atom in nine of ten, but about one magnetic run in fifty ended in another state."}, "notes": ["A learned potential took the relaxation's first steps, and DFT finished it. No distortion of lower symmetry was looked for, except any that an order of spins or orbitals brings, so the crystal may be unstable against one.", "The values with spin–orbit coupling rest on a further run, with no atom moved. All the others leave it out.", "The hull is built from a list of measured and predicted phases of these elements, in the same method. Most of those were relaxed by a learned potential and then loosely by DFT, which in a few left the potential's cell as it was.", "In our tests the cohesive energies of 22 transition metals missed by 0.4 eV per atom on average, and a compound carries its elements' errors in proportion.", "The states at the Fermi level are averaged over about 0.1 eV.", "A label such as Rh1 counts that element's sites, in the structure's order.", "The formation energy is relative to fcc Ca, bcc Ta and fcc Rh.", "Our list of phases has no other structure of this formula, so none was compared."], "values": {"formation_energy_eV_per_atom": -0.459, "energy_above_hull_meV_per_atom": 66, "cohesive_energy_eV_per_atom": 6.18, "band_gap_eV": 0.0, "states_at_fermi_level_per_eV_per_atom": 0.89, "unenhanced_sommerfeld_coefficient_mJ_per_K2_per_mol_of_atoms": 2.09, "density_g_per_cm3": 11.1, "volume_Å3_per_atom": 17.72, "magnetic_order": "none", "formation_energy_with_spin_orbit_eV_per_atom": -0.463, "band_gap_with_spin_orbit_eV": 0.0, "states_at_fermi_level_with_spin_orbit_per_eV_per_atom": 0.88, "dimensions_of_bonding": 3, "is_polar": false, "nearest_neighbours_Å": {"Ta–Rh": 2.62, "Ca–Ca": 3.16}, "neighbours": {"Ca": "4 Ca at 3.16 Å and 8 Rh at 3.20 Å", "Ta": "8 Rh (4 at 2.62 and 4 at 2.78 Å) and 5 Ta (4 at 3.16 and 1 at 3.31 Å)", "Rh1": "8 Ta at 2.78 Å and 6 Rh (2 at 3.03 and 4 at 3.16 Å)", "Rh2": "4 Ta at 2.62 Å, 5 Rh (1 at 3.03 and 4 at 3.16 Å) and 4 Ca at 3.20 Å"}, "shortest_distances_of_other_pairs_Å": {"Ca–Ta": 3.66}, "lowest_mixture_of_other_formulas": [{"formula": "CaTaRh2", "space_group": "P4/mmm", "share_of_atoms": 0.667, "formation_energy_eV_per_atom": -0.525, "structure_is_from": "Alexandria"}, {"formula": "TaRh2", "space_group": "I4_1/amd", "share_of_atoms": 0.2, "formation_energy_eV_per_atom": -0.633, "structure_is_from": "our own calculations"}, {"formula": "Ta3Rh", "space_group": "Pm-3n", "share_of_atoms": 0.133, "formation_energy_eV_per_atom": -0.364, "structure_is_by_analogy": true}], "energy_above_that_mixture_meV_per_atom": 66}, "structure": {"cell": {"a": 3.163, "c": 10.627}, "sites": [["Ca", "1a", 0, 0, 0], ["Ta", "2g", 0, 0, 0.344], ["Rh", "1d", 0.5, 0.5, 0.5], ["Rh", "2h", 0.5, 0.5, 0.2153]], "relaxed_in": "r²SCAN", "before_relaxation": {"source": "a calculated one from the Alexandria database", "space_group": "P4/mmm", "cell": {"a": 3.168, "c": 10.706}, "sites": [["Ca", "1a", 0, 0, 0], ["Ta", "2g", 0, 0, 0.3431], ["Rh", "1d", 0.5, 0.5, 0.5], ["Rh", "2h", 0.5, 0.5, 0.21]]}}, "notes_on_the_results": {"notes": ["No lower state came from starting with parallel or opposed spins. The first, coarse run had moments, which died in the relaxation."]}, "run_times": {"relaxation_and_ground_state": ["The learned potential PET-MAD, first guess at the structure, which DFT may not use (6 atoms): 14 s on 4 vCPUs (AMD EPYC).", "r²SCAN single point, 16 runs: from 6 s (6 atoms, 288 k-points, light settings) to 26 s (12 atoms, 144 k-points, spin-polarised, light settings) on 4 vCPUs (AMD EPYC), summing to 3.7 min.", "r²SCAN relaxation, 3 runs (6 atoms): from 6 s (864 k-points, 4 steps) to 13 s (384 k-points, spin-polarised, 6 steps) on 16 vCPUs (AMD EPYC), summing to 30 s.", "r²SCAN single point with band energies (6 atoms, 400 k-points, bands at 207 k-points): 16 s on 4 vCPUs (AMD EPYC).", "r²SCAN single point with density of states (6 atoms, 243 k-points, 1,944-point k-mesh for the density of states): 11 s on 4 vCPUs (AMD EPYC).", "r²SCAN+SOC single point with density of states (6 atoms, 243 k-points, 1,944-point k-mesh for the density of states): 19 s on 16 vCPUs (AMD EPYC).", "Together these used 31 vCPU-minutes."]}}